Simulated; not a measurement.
{"formula": "CaZnF4", "space_group": "I4_1/a", "property": "electronic permittivity and Born charges", "method": {"name": "HSE06 perturbation theory, with the ions held, on the structure from r²SCAN", "program": "dft", "known_error": "In our tests of HSE06 on 19 crystals without moments, the electronic permittivity was typically 2% from the measured one, and at worst 35% too low."}, "notes": ["The indices and the reflectance, at normal incidence, hold well below the gap and above the vibrations, and the polarisability is by Clausius and Mossotti's relation. A single permittivity is a mean over directions, and the single index and the reflectance follow from the mean electronic permittivity. The principal indices are listed lowest first, and the birefringence is their spread.", "Tensors have x along a and y in the plane of a and b, and a Born tensor is that of the atom at its site's listed position, with a row for each direction of the field.", "The structure's stability wasn't tested in HSE06.", "The remaining notes are on the crystal's structure and ground state.", "The gap of a halide in r²SCAN is typically 25 to 35% too narrow, by our tests."], "caution": "The crystal's structure or ground state is in some doubt; see the notes after the results.", "values": {"electronic_permittivity": 2.18, "refractive_index": 1.48, "principal_refractive_indices": [1.472, 1.479, 1.479], "birefringence": 0.008, "reflectance_below_the_gap": 0.037, "electronic_polarisability_Å3_per_formula_unit": 5.12, "electronic_permittivity_tensor": [[2.19, 0, 0], [0, 2.19, 0], [0, 0, 2.17]], "born_charges_e": [{"site": "Ca", "mean": 2.38, "tensor": [[2.37, 0.02, 0], [-0.02, 2.37, 0], [0, 0, 2.41]]}, {"site": "Zn", "mean": 2.15, "tensor": [[2.19, -0.02, 0], [0.02, 2.19, 0], [0, 0, 2.05]]}, {"site": "F", "mean": -1.13, "tensor": [[-1.1, -0.2, 0], [-0.19, -1.18, 0.17], [0, 0.2, -1.12]]}]}, "measured": ["Measured: refractive index 1.465 (at 589 nm, middle principal value).", "Measured: refractive index 1.455 (at 589 nm, least principal value).", "Measured: refractive index 1.465 (at 589 nm, in the basal plane)."], "structure": {"origin_choice": 2, "cell": {"a": 5.256, "c": 10.988}, "sites": [["Ca", "4a", 0, 0.25, 0.125], ["Zn", "4b", 0, 0.25, 0.625], ["F", "16f", 0.1795, 0.0095, 0.2857]], "relaxed_in": "r²SCAN", "starting_structure": "a measured one from the Crystallography Open Database"}, "ground_state": {"method": "r²SCAN", "program": "dft", "energy_above_hull_meV_per_atom": 13, "magnetic_order": "none"}, "notes_on_the_results": {"notes": ["The remaining notes are on the crystal's structure and ground state.", "Learned potentials relaxed some other structures of this formula and put them higher, and DFT didn't calculate them, so one may still be lower."]}, "run_times": {"this_property": ["HSE06 single point (12 atoms, 16 k-points): 6 s on 16 vCPUs (AMD EPYC).", "HSE06 DFPT permittivity and Born charges with their ground state (12 atoms, 16 k-points): 80 s on 16 vCPUs (AMD EPYC).", "Together these used 23 vCPU-minutes."]}}